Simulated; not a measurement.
{"material": "A free film of rutile (P4₂/mnm) GeO2 with (100) faces, 5 layers of cations thick, at its crystal's own lattice, bare", "series": ["A free film of a compound in the phase rutile (P4₂/mnm) with (100) faces, 5 layers of cations thick, at its crystal's own lattice, bare. What changes is the compound.", "A free film of rutile (P4₂/mnm) GeO2 with (100) faces, at its crystal's own lattice, bare. What changes is the thickness."], "method": "Plane-wave PAW DFT in VASP 6.6.1, with static nuclei and a 600 eV cutoff, on a neutral periodic film of Ge5O10 with 14 Å of vacuum and a dipole correction. It was cut from the crystal's r²SCAN+rVV10 structure (indexed on a cell of 4.404, 4.404 and 2.875 Å at 90.0°, 90.0° and 90.0°), with a face of 2.875 × 4.404 Å at 90.0°. Energies are on a 6×2 k-mesh that is shifted off Γ. Levels are on a 6×4 one with Γ, which can miss a band's edge, and so are HSE06's energies, as differences from r²SCAN+rVV10's. One-shot HSE06 is HSE06's energy and levels on r²SCAN+rVV10's orbitals, without self-consistency. There is no vibrational energy, substrate or electrode. The learned potential PET-MAD, with an electrostatic term of ours, relaxed 124 arrangements of a face on 1 cut between the layers of cations, with the inside held, and then 10 whole films. With its steps, r²SCAN+rVV10 relaxed 1 structure. No larger cell was searched, and no other phase unless the film fell into it. Every atom was free, with no symmetry. The other functionals' values are single points on that structure and on its crystal's. By our own marks, a film keeps its phase if at most a twentieth of its middle layers' bonds break, as few are new, and as vectors they lie within 0.35 Å of the crystal's on average. A bond that moves by over 1.2 Å counts as broken.", "known_errors": ["r²SCAN+rVV10's bare surface energies, as means over Wulff shapes, against 17 measured on oxides, nearly all by calorimetry on powders: 28% off on average (our mark is 25%), and 7 are too large in size; the changes between them are 79% off (mark 50%), and 37 of 49 go the right way. This missed our marks. The measurements disagree too: monoclinic ZrO2 has 3.45 J/m² by its heat of solution (Radha et al., 2009), and 1.93 by that of adsorbing water (Drazin and Castro, 2015).", "r²SCAN+rVV10's shifts of the outer atoms, against 18 from diffraction on TiO2, Al2O3, MgO and ZnO: 64% off on average (our mark is 40%), and 12 are too large in size; 16 of 18 have the right sign. This missed our marks.", "The crystals' ionisation energies in HSE06, one-shot or self-consistent, against 9 from photoemission on oxides and GaN: 7% off on average (our mark is 10%), and 3 are too large in size; the changes between them are 71% off (mark 50%), and 24 of 27 go the right way. This missed our marks.", "A search with twice the effort, from another seed, found a lower form, by over 0.02 J/m², in 0 of 40 bare films that keep their phase. The largest gain was 0.00 J/m², or 0% of their mean surface energy.", "The records give the forms so found, but a film with no such start may have missed as much.", "In PBEsol, Quantum ESPRESSO's energies for each area differ from VASP's by 1.1% on average, in 82 of our bare films.", "On average over the 15 of our bare GeO2 films that had both, one-shot HSE06 differs from self-consistent HSE06 by 0.5% in the energy for each area, +0.01 eV (+0.1%) in the ionisation energy and -0.02 eV (-0.6%) in the gap."], "thickness_at_the_crystal's_density_nm": 1.1, "r²SCAN+rVV10_phase": "Of the 12 bonds that its middle has as cut, it has broken 0, and it has made 0 new. As vectors they lie 0.03 Å from the crystal's. The coordination there is 6.0. So it keeps its phase.", "energies": {"about": "The film's energy over that of its crystal, for the area of its two faces, so it's their mean.", "surface_energy_J_per_m2": {"r²SCAN+rVV10": 1.473, "r²SCAN": 1.194, "PBEsol": 1.034, "LDA": 1.37, "one-shot HSE06": 1.043, "HSE06": 1.036, "spread_as_percent_of_the_main_value": 30}, "the_compound's_usual_phase": "rutile (P4₂/mnm)", "the_film's_energy_over_that_phase's_crystal_meV_per_cation": {"r²SCAN+rVV10": 465.6, "r²SCAN": 377.3, "PBEsol": 326.9, "LDA": 433.0, "one-shot HSE06": 329.7, "HSE06": 327.4}}, "r²SCAN+rVV10_stress": {"about": "The film's stress beyond its crystal's, as the mean of its two faces. It's positive where a face would shrink, and x is along the cell's first axis.", "surface_stress_N_per_m": {"xx": 6.1, "yy": -0.75, "xy": 0.0}}, "levels_eV": {"the_top's_vacuum_over_the_bottom's": {"r²SCAN+rVV10": 0.0, "r²SCAN": 0.0, "PBEsol": 0.0, "LDA": 0.0, "HSE06": 0.0}, "about_the_edges": "Against the vacuum beside each face. The film's own edges are its last filled and first empty levels, wherever in the film they lie. The crystal's edges are those of the bulk, placed by the mean potential at the middle layers' cations, so they leave out surface states and confinement.", "the_film's_own_edges": {"r²SCAN+rVV10": {"top": {"ionisation_energy": 8.8, "electron_affinity": 5.95}, "bottom": {"ionisation_energy": 8.8, "electron_affinity": 5.95}, "gap": 2.84}, "one-shot HSE06": {"top": {"ionisation_energy": 9.69, "electron_affinity": 5.64}, "bottom": {"ionisation_energy": 9.69, "electron_affinity": 5.64}, "gap": 4.05}, "HSE06": {"top": {"ionisation_energy": 9.72, "electron_affinity": 5.62}, "bottom": {"ionisation_energy": 9.72, "electron_affinity": 5.62}, "gap": 4.1}}, "the_crystal's_edges": {"r²SCAN+rVV10": {"top": {"ionisation_energy": 8.65, "electron_affinity": 6.19}, "bottom": {"ionisation_energy": 8.65, "electron_affinity": 6.19}, "gap": 2.46}, "one-shot HSE06": {"top": {"ionisation_energy": 9.54, "electron_affinity": 5.86}, "bottom": {"ionisation_energy": 9.54, "electron_affinity": 5.86}, "gap": 3.68}, "HSE06": {"top": {"ionisation_energy": 9.58, "electron_affinity": 5.85}, "bottom": {"ionisation_energy": 9.58, "electron_affinity": 5.85}, "gap": 3.73}}}, "r²SCAN+rVV10_structure": {"about": "Coordinations are Hoppe's effective ones, with their weighted bond lengths. An anion's charge is Bader's, with its hydrogens'. A face's anions are those down to 1.2 Å under its outer layer of cations.", "space_group_within_0.05_A": "P2/m", "its_cut_leaves_two_like_faces": true, "the_crystal": {"coordination": 6.0, "bond_A": 1.887, "bader_charge_e": 2.59, "anions": ["4 O on 3 cations at 1.89 Å, -1.30 e"]}, "layers_of_cations_from_the_top": {"coordination": [4.8, 6.0, 6.0, 6.0, 4.8], "bond_A": [1.861, 1.885, 1.889, 1.885, 1.861], "bader_charge_e": [2.45, 2.58, 2.59, 2.58, 2.45]}, "spacings_between_them_A": [2.201, 2.208, 2.208, 2.201], "their_changes_from_the_crystal's_percent": [0.0, 0.3, 0.3, 0.0], "each_face's_anions_and_any_foreign_ones_inside": {"top": ["1 O on 2 cations at 1.81 Å, -1.17 e", "1 O on 3 cations at 1.93 Å, -1.27 e"], "bottom": ["1 O on 2 cations at 1.81 Å, -1.17 e", "1 O on 3 cations at 1.93 Å, -1.27 e"]}, "cell_A": [[2.875, 0.0, 0.0], [0.0, 4.404, 0.0], [0.0, 0.0, 24.8]], "fractional_positions": {"O": "0.4991 0.1411 0.7168; 0.4989 0.7728 0.6469; 0.9990 0.2902 0.6215; 0.9989 0.6980 0.5553; 0.4989 0.1986 0.5337; 0.4989 0.8018 0.4663; 0.9989 0.3024 0.4447; 0.9989 0.7102 0.3785; 0.4988 0.2277 0.3532; 0.4988 0.8594 0.2832", "Ge": "0.9991 0.0189 0.6778; 0.4990 0.5010 0.5890; 0.9989 0.0002 0.5000; 0.4989 0.4994 0.4110; 0.9988 0.9815 0.3222"}}, "run_times": ["a crystal's r²SCAN+rVV10 relaxation in VASP, with steps from PET-MAD (6 atoms): 347 s on 16 vCPUs (AMD EPYC).", "a search of the faces with the learned potential PET-MAD, 2 runs (15 atoms): 81 to 134 s each on 16 vCPUs (AMD EPYC, Intel Xeon).", "a film's r²SCAN+rVV10 relaxation in VASP, with steps from PET-MAD (15 atoms): 795 s on 16 vCPUs (Intel Xeon).", "a film's single points in VASP, in r²SCAN+rVV10, r²SCAN, PBEsol and the LDA, with Bader's charges by critic2 (15 atoms): 487 s on 16 vCPUs (AMD EPYC).", "a film's one-shot HSE06 single point in VASP, after one in r²SCAN+rVV10 (15 atoms): 341 s on 16 vCPUs (AMD EPYC).", "a film's HSE06 single point in VASP, after one in r²SCAN+rVV10 (15 atoms): 2,234 s on 32 vCPUs (AMD EPYC).", "a crystal's single points in VASP, in r²SCAN+rVV10, r²SCAN, PBEsol and the LDA, with Bader's charges by critic2 (6 atoms): 140 s on 8 vCPUs (Intel Xeon).", "a crystal's one-shot HSE06 single point in VASP, after one in r²SCAN+rVV10 (6 atoms): 509 s on 8 vCPUs (AMD EPYC).", "a crystal's HSE06 single point in VASP, after one in r²SCAN+rVV10, 2 runs (6 atoms): 2,113 to 4,934 s each on 32 vCPUs (AMD EPYC).", "a crystal's single points in VASP, in r²SCAN+rVV10, r²SCAN, PBEsol and the LDA, with Bader's charges by critic2 (6 atoms): 267 s on 16 vCPUs (AMD EPYC).", "a crystal's one-shot HSE06 single point in VASP, after one in r²SCAN+rVV10 (6 atoms): 287 s on 16 vCPUs (Intel Xeon)."]}